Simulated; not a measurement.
{"formula": "Li2SiO3", "space_group": "Cmc2_1", "property": "relaxed structure and ground state", "method": {"name": "BEEF-vdW", "program": "VASP 6.6.1", "in_general": "The crystal is relaxed with density functional theory in VASP, a plane-wave PAW code, using BEEF-vdW, a nonlocal van der Waals functional that was trained on molecules, solids and surfaces, with spin. DFT starts from a learned potential's guess (PET-MAD or PET-OMat) where that lies near the starting structure, and from the starting structure too where the guess goes far. A few collinear magnetic orders are tried wherever a moment survives, and the relaxation keeps the starting symmetry unless such an order lowers it. All this is at 0 K, for perfectly ordered crystals, without zero-point energy, spin–orbit coupling or a Hubbard U. VASP gives the energies, forces and stresses, and our own optimiser moves the atoms and the cell, with the stress corrected for the finite cutoff."}, "structure": {"cell": {"a": 9.444, "b": 5.429, "c": 4.738}, "sites": [["Li", "8b", 0.1737, 0.1556, 0], ["Si", "4a", 0, 0.3287, 0.4921], ["O", "4a", 0, 0.3855, 0.8445], ["O", "8b", 0.1448, 0.1911, 0.4104]], "relaxed_in": "BEEF-vdW", "starting_structure": "a measured one from the Crystallography Open Database", "before_relaxation": {"space_group": "Cmc2_1", "cell": {"a": 9.394, "b": 5.404, "c": 4.649}, "sites": [["Li", "8b", 0.1737, 0.1551, 0], ["Si", "4a", 0, 0.3297, 0.4936], ["O", "4a", 0, 0.3857, 0.8485], ["O", "8b", 0.1446, 0.1923, 0.4132]]}}, "values": {"volume_Å3_per_atom": 10.12, "density_g_per_cm3": 2.46, "formation_energy_eV_per_atom": -2.58, "band_gap_eV": 5.42, "least_direct_gap_eV": 5.69, "magnetic_order": "none"}, "measured": ["Measured at 298 K: a = 9.394 Å, b = 5.404 Å and c = 4.649 Å (Arima et al., Journal of the Ceramic Society of Japan, 2023; COD 1572506). The relaxed volume is 2.9% larger. In the measured cell, the relaxed fractional coordinates put every atom within 0.01 Å of its measured place."], "notes_on_the_results": {"notes": ["Relaxed Li₂SiO₃: space group Cmc2_1, 12 atoms in the primitive cell, 10.12 Å³ per atom, 2.46 g/cm³", "Neighbours: Li has 4 O (2 at 1.95, 1 at 1.97 and 1 at 2.19 Å) [LiO₄ tetrahedron, uneven bonds, angles 100 to 119°; 1 more O at 2.81 Å]. Si has 4 O (2 at 1.61 and 2 at 1.70 Å) [SiO₄ tetrahedron, angles 104 to 117°]. O1 has 2 Si at 1.70 Å (125° apart) and 2 Li at 2.19 Å. O2 has 1 Si at 1.61 Å and 3 Li (2 at 1.95 and 1 at 1.97 Å). The shortest Li–Li distance is 2.91 Å, Li–Si 3.00 Å and Si–Si 3.01 Å.", "Formation energy: −2.580 eV per atom, from bcc Li (space group Im-3m), Si (space group Fd-3m) and O₂ molecules.", "Magnetism: no moments survive from a start with parallel spins.", "Band gap (BEEF-vdW): 5.42 eV, indirect, from the zone-boundary point k = (0, 0, 0.5) to Γ. The least direct gap is 5.69 eV, at Γ. Here k is in the reciprocal axes of the conventional cell."]}, "run_times": {"this_calculation": ["VASP, BEEF-vdW single point, 2 runs (12 atoms): 50 s (200 k-points) and 51 s (48 k-points, spin-polarised, light settings) on 16 vCPUs.", "The learned potential PET-OMat, finite-difference Hessian to precondition DFT's relaxation (12 atoms): 11 s on 4 vCPUs (AMD EPYC).", "VASP, BEEF-vdW relaxation (12 atoms, 48 k-points, 3 steps): 69 s on 16 vCPUs (AMD EPYC).", "VASP, BEEF-vdW single point with band energies (12 atoms, 96 k-points, bands at 104 k-points): 84 s on 16 vCPUs (AMD EPYC).", "Together these used 68 vCPU-minutes."]}}